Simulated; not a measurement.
{"formula": "Cs2LiCoO4", "space_group": "Fddd", "property": "relaxed structure and formation energy", "method": {"name": "r²SCAN+U (U = 2.3 eV on Co)", "program": "dft", "known_error": "On oxides and halides with a U in our tests, it missed measured formation enthalpies by 0.03 eV per atom and volumes by 1% on average. Its competing phases and elements may have used any of our builds. Put on one zero, their energies agreed within 0.13 meV per atom in nine of ten, but about one magnetic run in fifty ended in another state."}, "notes": ["A learned potential took the relaxation's first steps, and DFT finished it. No distortion of lower symmetry was looked for, except any that an order of spins or orbitals brings, so the crystal may be unstable against one.", "The hull is built from a list of measured and predicted phases of these elements, in the same method. Most of those were relaxed by a learned potential and then loosely by DFT, which in a few left the potential's cell as it was.", "The energies of the metals with a U, and of O₂, F₂ and Cl₂, each have a shift that is fitted to measured formation enthalpies.", "The formation energy is relative to bcc Cs, bcc Li, Co's fitted energy and O₂'s fitted energy.", "Our list of phases has no other structure of this formula, so none was compared.", "Its gap is called direct or indirect in the zone of the magnetic cell, which is twice as large as the crystal's primitive cell and folds its bands.", "In our tests on oxides, the gap in r²SCAN with a U missed measured ones by 0.5 eV on average, and was about as often too wide as too narrow.", "r²SCAN+U can choose the wrong magnetic order, or give one to a crystal that really has none."], "caution": "Some of these results are doubtful; see the notes after them.", "structure": {"origin_choice": 2, "cell": {"a": 4.943, "b": 12.349, "c": 20.612}, "sites": [["Cs", "16g", 0.125, 0.125, 0.2989], ["Li", "8a", 0.125, 0.125, 0.125], ["Co", "8b", 0.125, 0.125, 0.625], ["O", "32h", 0.0999, 0.2888, 0.8364]], "relaxed_in": "r²SCAN+U (U = 2.3 eV on Co)", "before_relaxation": {"source": "a calculated one from the Alexandria database", "space_group": "Fddd", "origin_choice": 2, "cell": {"a": 5.009, "b": 12.46, "c": 21.156}, "sites": [["Cs", "16g", 0.125, 0.125, 0.2995], ["Li", "8a", 0.125, 0.125, 0.125], ["Co", "8b", 0.125, 0.125, 0.625], ["O", "32h", 0.097, 0.2891, 0.8366]]}}, "values": {"formation_energy_eV_per_atom": -1.394, "energy_above_hull_meV_per_atom": 85, "band_gap_eV": 1.19, "gap_is_direct": true, "least_direct_gap_eV": 1.19, "density_g_per_cm3": 4.18, "volume_Å3_per_atom": 19.66, "magnetic_order": "antiferromagnetic", "kind_of_order_is_decided_in_this_method": true, "net_moment_μB_per_formula_unit": 0.0, "dimensions_of_bonding": 3, "is_polar": false, "nearest_neighbours_Å": {"Co–O": 1.73, "Li–O": 1.9, "Cs–O": 3.11}, "neighbours": {"Cs": "8 O at 3.11 to 3.38 Å", "Li": "4 O at 1.90 Å [LiO₄, with angles of 89, 112 and 131°]", "Co": "4 O at 1.73 Å [CoO₄ tetrahedron, angles 100 to 125°]", "O": "1 Co at 1.73 Å, 1 Li at 1.90 Å and 4 Cs at 3.11 to 3.38 Å"}, "shortest_distances_of_other_pairs_Å": {"Li–Co": 2.47, "Cs–Li": 3.58, "Cs–Co": 3.68, "Cs–Cs": 3.89}, "lowest_mixture_of_other_formulas": [{"formula": "Cs6Co2O7", "space_group": "P2_1/c", "share_of_atoms": 0.469, "formation_energy_eV_per_atom": -1.422, "structure_is_from": "the Materials Project"}, {"formula": "LiCoO2", "space_group": "R-3m", "share_of_atoms": 0.25, "formation_energy_eV_per_atom": -1.699, "structure_is_from": "the Materials Project"}, {"formula": "CsO2", "space_group": "C2/c", "share_of_atoms": 0.188, "formation_energy_eV_per_atom": -1.056, "structure_is_from": "our own calculations"}, {"formula": "Li2O", "space_group": "Fm-3m", "share_of_atoms": 0.094, "formation_energy_eV_per_atom": -2.031, "structure_is_from": "the Materials Project"}], "energy_above_that_mixture_meV_per_atom": 85}, "notes_on_the_results": {"notes": ["Through its 4 O, Li shares edges with 2 Co. Through its 4 O, Co shares edges with 2 Li. That count leaves out Cs.", "Occupations of the d shells' natural orbitals, out of 1 for each spin, with U = 2.3 eV on Co: Co, majority 1.00, 0.99 × 3, 0.70 and minority 0.52, 0.49, 0.47, 0.42, 0.39.", "The electrons with a U may settle in several states, and this is the lowest that a search found in this cell."]}, "run_times": {"relaxation_and_ground_state": ["The learned potential PET-OMat, first guess at the structure, which DFT may not use (16 atoms): 10 s on 4 vCPUs (Intel Xeon).", "r²SCAN+U single point, 9 runs: from 10 s (16 atoms, 20 k-points, light settings) to 36 s (16 atoms, 162 k-points) on 4 vCPUs (Intel Xeon), summing to 3.4 min.", "r²SCAN+U single point, 7 runs (spin-polarised): from 10 s (32 atoms, 12 k-points, light settings) to 63 s (32 atoms, 72 k-points) on 16 vCPUs (Intel Xeon), summing to 3.4 min.", "r²SCAN+U search for the lowest filling of the orbitals, 2 runs (spin-polarised, light settings): 49 s (32 atoms, 6 k-points) and 51 s (16 atoms, 12 k-points) on 4 vCPUs (Intel Xeon).", "r²SCAN+U relaxation, 2 runs (16 atoms, 45 k-points): 13 s (spin-polarised, 5 steps) and 16 s (7 steps) on 16 vCPUs (Intel Xeon).", "r²SCAN+U single point with band energies, 2 runs (32 atoms, 72 k-points, spin-polarised): 74 s (bands at 17 k-points) and 85 s (bands at 53 k-points) on 16 vCPUs (Intel Xeon).", "Together these used 2.1 vCPU-hours."]}}